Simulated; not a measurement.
{"formula": "SmBiW2O9", "space_group": "Pnma", "property": "the gap in a hybrid whose exact exchange follows the crystal's screening at every distance", "method": {"name": "a range-separated dielectric-dependent hybrid, starting from the crystal as relaxed in r²SCAN", "program": "dft", "run_in": "DD-RSH-CAM", "in_general": "DD-RSH-CAM (Chen et al., 2018, Phys. Rev. Materials 2, 073803) has full exact exchange at short range, and at long range a share 1/ε∞, by r²SCAN. Elements beyond Ni bring spin–orbit coupling, except beside some lanthanides. Zero-point motion is omitted. On 37 semiconductors without O or Cu, at measured cells, its mean error was 0.16 eV, and plain HSE06's 0.22. Many oxides' gaps are 0.5 to 1 eV too wide. The DFT code gives the permittivity, the screening and the levels. Our own scripts fit the range, and find the band edges, taking levels between the k-mesh's points from a like hybrid of shorter range.", "caveats": ["Where a band edge is made of d levels whose shell isn't full, DD-RSH-CAM's gap can be far too wide: by 1 to 3 eV in the monoxides from MnO to NiO (Liu et al., 2020, J. Phys.: Condens. Matter 32, 015502). In our tests it is 0.7 eV too wide in TiO₂, whose shell is empty, and in LiCoO₂, whose cobalt has no moment, it is 6.5 eV where HSE06 gives 4.2.", "Our PAW files hold the 4f electrons of Sm in the core, as those of a trivalent ion, so its 4f moments and levels are left out unless a method treats that shell by name."]}, "notes": ["The DFT code calculated the crystal as relaxed in r²SCAN, with no atom moved, and made its orbitals self-consistent in the dielectric-dependent hybrid DD-RSH-CAM. Here its share of exact exchange falls from 100% at short range to 22.7% at long range, and the rest is PBE's. The share is half way down when two electrons are 0.36 Å apart.", "The 4f electrons of Sm are held in the core, so this is the gap between the other bands, and any 4f level inside it is missed. The hybrid's stated error wasn't measured on such crystals.", "Where a band edge is made of d levels whose shell isn't full, DD-RSH-CAM's gap can be far too wide: by 1 to 3 eV in the monoxides from MnO to NiO (Liu et al., 2020, J. Phys.: Condens. Matter 32, 015502). In our tests it is 0.7 eV too wide in TiO₂, whose shell is empty, and in LiCoO₂, whose cobalt has no moment, it is 6.5 eV where HSE06 gives 4.2."], "values": {"band_gap_by_DD-RSH-CAM_in_eV": 5.36, "excess_of_the_least_direct_gap_over_the_band_gap_by_DD-RSH-CAM_in_eV": 0.18, "electronic_permittivity_by_r²SCAN": 4.4, "inverse_range_of_the_screening_in_Å⁻¹": 1.33}, "structure": {"cell": {"a": 32.444, "b": 5.67, "c": 4.005}, "sites": [["Sm", "4c", 0.167, 0.25, 0.2313], ["Bi", "4c", 0.0273, 0.25, 0.8032], ["W", "4c", 0.2938, 0.25, 0.2962], ["W", "4c", 0.422, 0.25, 0.7955], ["O", "4c", 0.24, 0.25, 0.2226], ["O", "4c", 0.2978, 0.25, 0.7402], ["O", "4c", 0.4277, 0.25, 0.2397], ["O", "8d", 0.0284, 0.5228, 0.2332], ["O", "8d", 0.1114, 0.5041, 0.2325], ["O", "8d", 0.1789, 0.0237, 0.7271]], "relaxed_in": "r²SCAN", "starting_structure": "a measured one from the Crystallography Open Database"}, "notes_on_the_results": {"notes": ["The share at long range is the inverse of the electronic permittivity, which by perturbation theory in r²SCAN is 4.40, the mean of the principal values 4.09, 4.45 and 4.66.", "The inverse range, μ = 1.33 Å⁻¹, is fitted to the screening, as calculated at 1682 wavevectors in the random-phase approximation on r²SCAN's bands.", "Band gap in DD-RSH-CAM, without spin–orbit coupling: 5.36 eV, indirect, from a point near k = (0, 0.31, 0) to a point near k = (0, 0, 0.41). The least direct gap is 5.54 eV, at a point near k = (0, 0, 0.44). Here k is in the reciprocal axes of the conventional cell.", "The DFT code can't include spin–orbit coupling with that core, and with Bi and W present the coupling may narrow the gap, by anything from next to nothing to some tenths of an eV or more."]}, "run_times": {"this_calculation": ["r²SCAN DFPT permittivity and Born charges with their ground state (52 atoms, 20 k-points, 60-point k-mesh for the field's response in a reduced basis): 23 min on 16 vCPUs (AMD EPYC).", "RPA@r²SCAN dielectric matrix at one q-point with its ground state (52 atoms, 4 k-points, 3,074 empty bands, 100 eV screening cutoff): 5.0 min on 16 vCPUs (AMD EPYC).", "DD-RSH-CAM single point (52 atoms, 18 k-points): 3.2 min on 32 vCPUs (AMD EPYC).", "DD-RSH-CAM's screened stand-in single point with band energies (52 atoms, 18 k-points, bands at 11 k-points): 13 min on 32 vCPUs (AMD EPYC).", "Together these used 16 vCPU-hours."]}}